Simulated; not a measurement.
{"material": "amorphous SiO₂/largely crystalline HfO₂ with an oxide layer of 75% Y and 25% La", "family": "dipole layers between amorphous silica and largely crystalline hafnia", "design": {"dopant": "Y", "codopant": "La", "share": 25}, "added_cations_1e14_per_cm2": {"La": 1.81, "Y": 5.44}, "method": "Learned potentials made this structure. NEP89 quenched the two films, and PET-MAD relaxed them, and then, with every mass set to 25 u, melted the middle of the stack at 5000 K, held it at 3200 K for 4.5 ps, cooled it to 1400 K in 9 ps and then to 100 K, and relaxed it. r²SCAN at 500 eV (PAW, Γ point, dipole correction) then relaxed it for up to 12 steps, towards 0.12 eV/Å. Atoms tagged 0 stayed where the potentials put them, and those tagged 2 moved as one body. The undoped stacks' and crystalline oxides' values were calculated beforehand in the DFT code, with the same PAW files. A threshold shift is the vacuum step of a blank, which is the same stack with a layer of HfO₂, less this stack's.", "check_against_measurements": "This method missed its check: for six elements, differences between mean shifts were 0.32 V off, where 0.25 was allowed and predicting no change gives 0.44. That supports a large change's direction, and not its size. The other quantities are unchecked. Measured with Y alone, in other stacks: −0.14 V for 0.1 nm of its oxide, and −0.22 V for 0.7 nm (Zheng et al., IEEE Transactions on Electron Devices, 2022).", "limits": "There is no silicon channel, gate metal or fixed charge, and the layer was put at the interface by hand. The potentials have no explicit long-range electrostatics. PET-MAD's energies favour large dipoles more than r²SCAN's do, so it probably exaggerates differences between layers. The slab's free faces can set its gap. The melt's height is fixed by an assumed volume for each oxide, which the added thickness mostly repeats.", "note": "This is one small glass. Its step scatters from glass to glass by 0.6 to 1.2 V, depending on the layer, so only the mean of many is a prediction. A state's shares are as the DFT code divides it among the atoms, and another division would give other shares.", "zero_of_the_shifts": "The blank only adds HfO₂ to HfO₂, which should shift nothing, yet its vacuum step lies 0.26 ± 0.05 V from that of the stack with no layer, for an unknown cause. So the zero of these shifts is unsure by about that much, and those from the blank were mostly more negative than the measured ones.", "threshold_shift_of_all_cells_V": {"mean": -0.357, "standard_error": 0.072, "cells": 128, "mean_from_the_stack_with_no_layer": -0.092}, "r2SCAN": {"vacuum_step_hafnia_less_silica_eV": -1.338, "slab_gap_eV": 4.023, "highest_filled_state_shares": {"O": 0.93, "Si": 0.0, "Hf": 0.01, "Y": 0.02, "La": 0.04}, "lowest_empty_state_shares": {"O": 0.45, "Si": 0.01, "Hf": 0.05, "Y": 0.29, "La": 0.2}, "threshold_shift_V": 0.048, "largest_force_left_eV_per_angstrom": 0.09, "dopants": {"La": {"effective_coordination_number": 4.91, "oxygen_bond_angstrom": 2.343, "share_of_its_oxygens_on_Si": 0.0, "share_of_its_oxygens_on_Hf": 0.9}, "Y": {"effective_coordination_number": 4.98, "oxygen_bond_angstrom": 2.258, "share_of_its_oxygens_on_Si": 0.24, "share_of_its_oxygens_on_Hf": 0.71}}, "Si_O_Si_bridges": 45, "oxygens_on_one_Si": 6, "O_O_bonds": 0}, "structure_from_the_learned_potentials": {"cell_angstrom": [10.5, 10.5, 29.0], "elements": "O Si O Si O O O Si Si Si Si O O O O O O O Si O O O O O O O O Si Si O O O Si Si Si Si O O O O O Si O Si Si O O Si O O O Si Si Si O O Si O O O O O O O O O O Si Si O O Si O O O Hf Hf O O O O Hf Hf O O Hf O O O Hf Hf O Hf O O O O O O Hf Hf Hf O Hf Hf O O O O O O O O O Hf Hf Hf O O O O Hf Hf O O O Hf O O Hf O Hf Hf O Hf O O O O Hf O O O O O O O Y O Y La O O Y O Y O O O O La O Y Y", "tags": "00011100100010000111001100100010110000110000111000011111110011111011111012211122112222122111112111222211121111111112222122222211112121212212222211111111111111111111", "positions_angstrom": [[5.39, 8.342, 5.655], [2.246, 3.444, 5.739], [2.34, 6.485, 7.723], [2.379, 8.91, 11.355], [9.154, 5.326, 10.479], [5.778, 9.982, 12.569], [1.194, 2.421, 5.022], [0.856, 8.887, 6.238], [7.868, 4.506, 9.968], [4.861, 2.137, 6.354], [2.404, 6.354, 6.094], [0.125, 1.775, 7.347], [9.55, 9.316, 10.391], [1.341, 10.381, 5.8], [5.27, 7.155, 7.971], [6.27, 3.005, 6.366], [5.158, 4.375, 8.214], [3.41, 3.604, 10.016], [1.471, 1.225, 11.064], [6.004, 7.322, 12.458], [3.773, 2.955, 5.447], [7.704, 4.504, 8.249], [6.485, 1.961, 12.027], [3.404, 4.557, 12.576], [3.962, 6.274, 5.725], [1.108, 8.76, 7.835], [2.398, 8.034, 9.997], [6.443, 4.4, 7.218], [5.823, 9.786, 6.269], [7.312, 9.922, 5.68], [7.511, 0.367, 10.109], [1.628, 7.661, 5.499], [6.735, 5.856, 12.597], [7.046, 1.848, 10.535], [0.986, 2.712, 8.327], [5.941, 8.342, 8.826], [6.418, 5.698, 6.226], [5.719, 9.681, 7.898], [0.978, 8.741, 12.187], [1.977, 2.501, 11.913], [4.353, 1.982, 7.905], [0.433, 1.247, 5.843], [5.031, 0.62, 5.795], [8.786, 10.09, 6.233], [10.063, 9.612, 11.934], [5.255, 8.584, 10.275], [3.622, 8.471, 12.299], [1.553, 7.498, 8.737], [9.752, 8.802, 5.97], [9.444, 0.815, 5.381], [1.853, 4.984, 5.404], [2.571, 3.94, 11.391], [0.156, 5.194, 9.94], [5.203, 8.602, 11.9], [1.808, 7.548, 16.28], [2.54, 10.498, 11.053], [6.01, 0.996, 13.197], [5.793, 2.413, 9.757], [0.121, 3.906, 8.974], [8.699, 10.322, 7.848], [7.543, 8.322, 9.1], [6.768, 5.128, 11.087], [5.988, 5.039, 13.86], [0.315, 6.635, 9.246], [1.385, 1.704, 9.524], [2.088, 3.343, 7.338], [1.339, 4.946, 11.009], [8.378, 9.72, 9.334], [4.578, 3.116, 9.027], [8.202, 2.948, 10.318], [4.806, 1.727, 14.041], [5.295, 6.881, 6.369], [3.782, 3.922, 19.467], [7.854, 0.447, 23.974], [7.525, 9.197, 22.161], [4.882, 5.783, 19.768], [7.397, 0.337, 18.546], [2.613, 0.335, 16.4], [10.294, 0.452, 23.923], [4.997, 9.204, 21.965], [7.011, 0.499, 16.56], [2.793, 3.994, 17.586], [1.163, 3.947, 22.45], [2.602, 3.946, 23.976], [5.044, 7.452, 23.923], [8.999, 5.697, 23.55], [8.882, 4.423, 19.214], [7.853, 3.947, 23.978], [2.276, 2.197, 22.162], [2.176, 0.282, 18.4], [7.651, 7.419, 18.085], [9.651, 0.207, 15.653], [7.754, 5.483, 15.304], [6.153, 0.31, 20.28], [2.603, 0.446, 23.976], [6.405, 5.725, 18.37], [5.936, 2.048, 18.368], [8.874, 0.323, 19.95], [7.526, 2.199, 22.163], [3.748, 5.697, 23.551], [3.749, 9.196, 23.55], [6.413, 3.949, 22.451], [9.153, 9.316, 13.205], [10.283, 5.682, 19.854], [10.001, 9.183, 19.721], [2.275, 9.197, 22.161], [0.908, 4.101, 20.411], [6.134, 7.464, 20.318], [0.953, 7.472, 20.192], [1.002, 0.262, 20.187], [3.707, 6.036, 17.897], [6.052, 8.928, 18.186], [6.196, 3.896, 20.287], [1.025, 5.599, 18.148], [4.778, 2.239, 19.951], [1.162, 0.447, 22.45], [8.999, 2.198, 23.551], [10.294, 3.953, 23.92], [10.248, 2.204, 21.966], [7.016, 3.877, 16.336], [7.854, 7.447, 23.975], [1.163, 7.448, 22.448], [8.999, 9.197, 23.55], [2.603, 7.446, 23.974], [10.247, 9.206, 21.964], [10.247, 5.706, 21.965], [7.17, 3.773, 18.366], [1.725, 2.295, 18.158], [0.847, 9.206, 18.133], [2.162, 7.416, 18.446], [2.276, 5.696, 22.161], [4.828, 9.068, 19.841], [6.413, 7.447, 22.45], [3.601, 7.374, 20.042], [6.412, 0.447, 22.449], [8.958, 7.298, 19.652], [7.526, 5.696, 22.164], [10.294, 7.452, 23.921], [3.717, 0.549, 19.646], [3.748, 2.196, 23.552], [4.998, 2.203, 21.967], [5.043, 3.951, 23.923], [5.044, 0.449, 23.922], [4.997, 5.706, 21.966], [3.488, 9.01, 18.152], [8.474, 2.131, 17.984], [8.972, 6.499, 16.743], [7.628, 9.474, 14.973], [7.313, 0.966, 14.147], [4.145, 3.892, 14.423], [10.214, 2.296, 19.6], [8.61, 9.221, 18.027], [8.134, 6.1, 13.398], [4.844, 0.959, 16.158], [2.268, 4.569, 15.711], [0.47, 5.709, 15.994], [9.401, 4.256, 15.256], [4.167, 3.06, 16.569], [0.124, 0.674, 11.814], [6.754, 7.294, 16.012], [0.983, 9.605, 15.358], [5.221, 9.498, 15.259], [8.511, 2.102, 15.711], [4.706, 7.933, 16.462]]}, "structure_after_r2SCAN": {"cell_angstrom": [10.5, 10.5, 29.0], "elements": "O Si O Si O O O Si Si Si Si O O O O O O O Si O O O O O O O O Si Si O O O Si Si Si Si O O O O O Si O Si Si O O Si O O O Si Si Si O O Si O O O O O O O O O O Si Si O O Si O O O Hf Hf O O O O Hf Hf O O Hf O O O Hf Hf O Hf O O O O O O Hf Hf Hf O Hf Hf O O O O O O O O O Hf Hf Hf O O O O Hf Hf O O O Hf O O Hf O Hf Hf O Hf O O O O Hf O O O O O O O Y O Y La O O Y O Y O O O O La O Y Y", "tags": "00011100100010000111001100100010110000110000111000011111110011111011111012211122112222122111112111222211121111111112222122222211112121212212222211111111111111111111", "positions_angstrom": [[5.39, 8.342, 5.655], [2.246, 3.444, 5.739], [2.34, 6.485, 7.723], [2.512, 8.868, 11.283], [9.169, 5.273, 10.482], [6.026, 9.71, 12.251], [1.194, 2.421, 5.022], [0.856, 8.887, 6.238], [7.92, 4.433, 9.918], [4.861, 2.137, 6.354], [2.404, 6.354, 6.094], [0.125, 1.775, 7.347], [9.762, 9.265, 10.125], [1.341, 10.381, 5.8], [5.27, 7.155, 7.971], [6.27, 3.005, 6.366], [5.158, 4.375, 8.214], [3.416, 3.568, 10.01], [1.516, 1.152, 11.028], [6.03, 7.034, 12.47], [3.773, 2.955, 5.447], [7.704, 4.504, 8.249], [6.743, 1.833, 12.018], [3.507, 4.395, 12.596], [3.962, 6.274, 5.725], [1.108, 8.76, 7.835], [2.505, 8.025, 9.921], [6.443, 4.4, 7.218], [5.823, 9.786, 6.269], [7.312, 9.922, 5.68], [7.584, 0.295, 10.086], [1.628, 7.661, 5.499], [6.81, 5.572, 12.541], [7.128, 1.788, 10.464], [0.986, 2.712, 8.327], [5.941, 8.342, 8.826], [6.418, 5.698, 6.226], [5.719, 9.681, 7.898], [1.105, 8.643, 12.092], [2.025, 2.397, 11.921], [4.353, 1.982, 7.905], [0.433, 1.247, 5.843], [5.031, 0.62, 5.795], [8.786, 10.09, 6.233], [10.165, 9.442, 11.708], [5.221, 8.338, 10.253], [3.698, 8.384, 12.297], [1.553, 7.498, 8.737], [9.752, 8.802, 5.97], [9.444, 0.815, 5.381], [1.853, 4.984, 5.404], [2.613, 3.856, 11.418], [0.189, 5.155, 9.993], [5.293, 8.338, 11.864], [2.55, 6.7, 15.795], [2.637, 10.46, 11.017], [6.368, 0.613, 12.981], [5.788, 2.356, 9.818], [0.121, 3.906, 8.974], [8.699, 10.322, 7.848], [7.544, 8.303, 9.1], [6.763, 4.936, 11.002], [6.152, 4.674, 13.778], [0.379, 6.617, 9.348], [1.402, 1.69, 9.513], [2.088, 3.343, 7.338], [1.349, 4.85, 11.083], [8.435, 9.663, 9.29], [4.608, 3.099, 9.04], [8.279, 2.863, 10.169], [5.106, 1.146, 13.85], [5.295, 6.881, 6.369], [4.416, 3.062, 19.117], [8.578, -0.45, 23.489], [8.25, 8.3, 21.676], [5.526, 4.894, 19.29], [8.087, -0.528, 18.11], [3.315, -0.445, 16.02], [11.018, -0.446, 23.438], [5.721, 8.306, 21.48], [7.71, -0.352, 16.148], [3.275, 3.166, 17.313], [1.887, 3.049, 21.965], [3.327, 3.048, 23.491], [5.768, 6.554, 23.438], [9.723, 4.8, 23.065], [9.533, 3.538, 18.795], [8.578, 3.049, 23.494], [3.0, 1.299, 21.677], [2.839, -0.604, 17.993], [8.188, 6.61, 17.784], [10.372, -0.549, 15.053], [8.258, 4.754, 14.99], [6.844, -0.529, 19.832], [3.328, -0.452, 23.491], [7.014, 4.819, 17.877], [6.58, 1.18, 17.881], [9.563, -0.547, 19.517], [8.25, 1.301, 21.678], [4.472, 4.799, 23.066], [4.473, 8.298, 23.065], [7.137, 3.051, 21.966], [9.076, 8.873, 12.674], [10.922, 4.814, 19.391], [10.673, 8.297, 19.271], [3.0, 8.3, 21.676], [1.617, 3.244, 19.898], [6.866, 6.586, 19.772], [1.644, 6.592, 19.731], [1.69, -0.635, 19.747], [4.307, 5.147, 17.481], [6.695, 8.183, 17.769], [6.886, 2.988, 19.806], [1.622, 4.799, 17.68], [5.452, 1.383, 19.494], [1.886, -0.45, 21.966], [9.724, 1.3, 23.066], [11.018, 3.055, 23.435], [10.972, 1.307, 21.481], [7.654, 3.01, 15.876], [8.578, 6.549, 23.49], [1.888, 6.55, 21.963], [9.723, 8.299, 23.065], [3.327, 6.548, 23.489], [10.972, 8.309, 21.479], [10.971, 4.808, 21.48], [7.84, 2.901, 17.896], [2.346, 1.388, 17.794], [1.507, 8.336, 17.664], [2.82, 6.555, 17.999], [3.0, 4.798, 21.676], [5.49, 8.227, 19.382], [7.137, 6.55, 21.965], [4.301, 6.512, 19.595], [7.137, -0.451, 21.964], [9.63, 6.44, 19.257], [8.25, 4.799, 21.679], [11.019, 6.555, 23.436], [4.414, -0.323, 19.182], [4.473, 1.299, 23.067], [5.722, 1.305, 21.482], [5.768, 3.054, 23.438], [5.768, -0.449, 23.437], [5.721, 4.808, 21.481], [4.135, 8.138, 17.711], [9.149, 1.282, 17.507], [9.501, 5.574, 16.442], [8.008, 8.686, 14.558], [7.665, 0.416, 13.882], [4.444, 3.252, 14.192], [10.865, 1.418, 19.149], [9.27, 8.337, 17.632], [8.286, 5.758, 13.189], [5.516, 0.294, 15.868], [2.607, 3.568, 15.43], [1.011, 4.944, 15.521], [9.913, 3.634, 14.646], [4.724, 2.377, 16.293], [0.176, 0.528, 11.73], [7.361, 6.63, 15.73], [1.74, 8.862, 14.902], [5.746, 8.79, 14.871], [9.188, 1.307, 15.219], [5.239, 7.132, 15.952]]}, "run_times": ["melt and quench of 2 cells with the learned potential PET-MAD, 64 runs (164 atoms): 2,254 to 5,238 s each on 4 vCPUs (AMD EPYC, Intel Xeon).", "r²SCAN relaxation, 128 runs (164 atoms): 128 to 759 s each on 16 vCPUs (AMD EPYC, Intel Xeon).", "HSE06 single point, 4 runs (164 atoms): 476 to 512 s each on 16 vCPUs (AMD EPYC)."]}